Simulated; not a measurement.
{"formula": "BaMnAl4", "space_group": "Pmma", "property": "magnetic ground state among collinear orders", "method": {"name": "r²SCAN", "program": "dft", "known_error": "On metals of V to Ni other than oxides and halides in our tests, it told rightly whether a magnet has a net moment or is an antiferromagnet in 82 of 96, made strong magnets' net moments 14% too large on average, and gave moments to 13 of 22 that have no magnetic order. Its competing phases and elements may have used any of our builds. Put on one zero, their energies agreed within 0.13 meV per atom in nine of ten, but about one magnetic run in fifty ended in another state."}, "notes": ["The moments are spins alone, and a site's is that within a sphere whose radius is about 0.4 of its atom's shortest bond.", "Plain r²SCAN's moments in the antiferromagnetic metals that we tested were about right where the measured ones are large, but 1 to 2 μB too high where those are about 2 μB or less. Plain r²SCAN also gives moments, small or large, to many metals that have no magnetic order."], "caution": "Some of these results are doubtful; see the notes after them.", "structure": {"cell": {"a": 8.015, "b": 4.068, "c": 7.995}, "sites": [["Ba", "2e", 0.25, 0, 0.4033], ["Mn", "2e", 0.25, 0, 0.8228], ["Al", "2a", 0, 0, 0], ["Al", "2f", 0.25, 0.5, 0.0507], ["Al", "4j", 0.0605, 0.5, 0.7617]], "relaxed_in": "r²SCAN", "starting_structure": "a calculated one from the Alexandria database"}, "values": {"magnetic_order": "antiferromagnetic", "kind_of_order_is_decided_in_this_method": true, "net_moment_μB_per_formula_unit": 0.0, "site_moments_μB": {"Ba": [0.04, -0.04], "Mn": [2.88, -2.88]}, "list_of_orders": [{"order": "the ground state's order (spins opposed in none of the Mn–Mn pairs at 4.09 Å, all at 4.88 Å and none at 6.51 Å)", "energy_meV_per_magnetic_atom": -11.1}, {"order": "parallel spins", "energy_meV_per_magnetic_atom": 0}, {"order": "spins opposed in all of the Mn–Mn pairs at 4.09 Å, none at 4.88 Å and all at 6.51 Å", "energy_meV_per_magnetic_atom": 18.4}, {"order": "spins opposed in none of the Mn–Mn pairs at 4.09 Å, half at 4.88 Å and half at 6.51 Å", "energy_meV_per_magnetic_atom": 33}]}, "ground_state": {"method": "r²SCAN", "program": "dft", "energy_above_hull_meV_per_atom": 80}, "notes_on_the_results": {"notes": ["By their coarse meshes of k-points, the list's energies can be several meV off.", "Spins are parallel out to 4.07 Å, and opposed in all of the Mn–Mn pairs at 4.91 Å and in all at 6.37 Å. The spins form (001) layers 2.8 to 5.2 Å apart, two up and two down.", "This is the lowest state found from 11 collinear starts. The list's distances and energies, per Mn, are from rougher runs with fewer k-points, on the structure relaxed from parallel spins. With the two compared states relaxed and with the full k-points, this state lies 16.2 meV per Mn below parallel spins. The list leaves out further states, from +34 up."]}}